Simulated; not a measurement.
{"formula": "Ca3Fe4V6O24", "space_group": "P-1", "property": "surface energy and band edges", "of": {"face": "(0 1 0)", "termination": "O, with FeO2 at 0.49 Å beneath it as cut"}, "method": {"name": "r²SCAN+U (U = 2.5 eV on Fe and 1 eV on V) on a slab, with HSE06 for the band edges that are marked so", "program": "dft", "known_error": "Magnets with a gap are untested, and on ten faces of other crystals ionisation energies were on average 0.8 eV too low in r²SCAN and 0.4 eV off in HSE06, and up to 1.7 and 1.1 too low. No slab in those tests had a U."}, "notes": ["The slab was started in the crystal's magnetic order, and no other was tried at the face.", "The band edges are the crystal's own, and leave out the face's states in the gap.", "The moments are sizes, for each element's outermost atoms, however deep those lie. Each is within a sphere whose radius is about 0.4 of its atom's shortest bond, so a change in that bond at the face changes the value by that alone.", "The cut isn't flat, but goes round some atoms.", "The cut breaks 9.3 Fe–O (2.04 to 2.15 Å) and 3.1 Ca–O (2.31 Å) bonds per nm², for the two new faces together.", "With a U, the d or f electrons at a face may have several states, and no other was sought.", "The slab is bare and stoichiometric. A learned potential (PET-OMat) chose its cut and starting positions, from which r²SCAN+U relaxed it, with its middle held. A reconstruction may have been missed.", "The remaining notes are on the crystal's structure and ground state.", "In our tests on oxides, the gap in r²SCAN with a U missed measured ones by 0.5 eV on average, and was about as often too wide as too narrow.", "r²SCAN+U can choose the wrong magnetic order, or give one to a crystal that really has none."], "values": {"surface_energy_J_per_m2": 0.56, "ionisation_energy_eV": 7.29, "electron_affinity_eV": 4.55, "ionisation_energy_hse06_eV": 8.02, "electron_affinity_hse06_eV": 4.27, "gap_at_face_eV": 2.3, "filled_surface_states_above_valence_top_eV": 0.27, "empty_surface_states_below_conduction_bottom_eV": 0.17, "tensile_surface_stress_averaged_over_directions_N_per_m": 2.1, "outer_atoms_move_out_from_slab_middle_A": {"O": 0.01}, "moment_within_spheres_of_topmost_atoms_μB": {"Fe": 3.77}, "their_moment_within_spheres_in_the_crystal_μB": {"Fe": 3.92}}, "structure": {"cell": {"a": 6.768, "b": 8.535, "c": 9.957, "alpha": 106.28, "beta": 105.99, "gamma": 104.67}, "sites": [["Ca", "1a", 0, 0, 0], ["Ca", "2i", 0.2992, 0.8145, 0.2971], ["Fe", "2i", 0.0462, 0.7063, 0.5257], ["Fe", "2i", 0.3743, 0.4568, 0.1028], ["V", "2i", 0.1141, 0.5948, 0.8349], ["V", "2i", 0.2052, 0.1592, 0.7584], ["V", "2i", 0.394, 0.249, 0.3659], ["O", "2i", 0.0073, 0.2099, 0.6448], ["O", "2i", 0.0752, 0.552, 0.6445], ["O", "2i", 0.1247, 0.5196, 0.1506], ["O", "2i", 0.1647, 0.8014, 0.923], ["O", "2i", 0.1765, 0.9486, 0.6834], ["O", "2i", 0.2028, 0.217, 0.9397], ["O", "2i", 0.2433, 0.313, 0.466], ["O", "2i", 0.2384, 0.0412, 0.2419], ["O", "2i", 0.3348, 0.5398, 0.9254], ["O", "2i", 0.3621, 0.7571, 0.519], ["O", "2i", 0.4311, 0.368, 0.2579], ["O", "2i", 0.4536, 0.2839, 0.7687]], "relaxed_in": "r²SCAN+U (U = 2.5 eV on Fe and 1 eV on V)", "starting_structure": "a calculated one from the Materials Project", "slab": {"atoms": 111, "thickness_A": 22.9, "surface_cell": {"a": 6.77, "b": 9.96, "gamma": 74.0}}}, "ground_state": {"method": "r²SCAN+U", "program": "dft", "energy_above_hull_meV_per_atom": 14, "magnetic_order": "antiferromagnetic"}, "run_times": {"this_property": ["The learned potential PET-OMat, first guess at the structure, which DFT may not use (37 atoms): 10 s on 4 vCPUs (Intel Xeon).", "The learned potential PET-OMat, screening and relaxations of candidate slabs, 5 runs: from 8 s (at most 96 atoms) to 14 min (at most 200 atoms, 9 faces) on 16 vCPUs (AMD EPYC), summing to 30 min.", "r²SCAN+U relaxation in a fixed cell, 5 runs (spin-polarised, cell with vacuum): from 83 s (74 atoms, 6 k-points, 6 steps) to 3.5 min (148 atoms, 3 k-points, 5 steps) on 16 vCPUs (AMD EPYC), summing to 12 min.", "r²SCAN+U relaxation in a fixed cell (222 atoms, 3 k-points, spin-polarised, cell with vacuum, 8 steps): 9.2 min on 32 vCPUs (Intel Xeon).", "r²SCAN+U single point, 11 runs (spin-polarised): from 23 s (74 atoms, 4 k-points, cell with vacuum) to 3.5 min (222 atoms, 3 k-points, cell with vacuum) on 16 vCPUs (AMD EPYC), summing to 15 min.", "r²SCAN+U single point with band energies, 4 runs (spin-polarised): from 16 s (37 atoms, 18 k-points, bands at 1 k-point) to 29 min (222 atoms, 3 k-points, bands at 11 k-points, cell with vacuum) on 16 vCPUs, summing to 37 min.", "HSE06 single point with band energies (37 atoms, 18 k-points, bands at 6 k-points, spin-polarised): 2.4 min on 32 vCPUs (AMD EPYC).", "HSE06 single point, 2 runs (74 atoms, 4 k-points, spin-polarised, cell with vacuum): 2.4 to 2.9 min each on 16 vCPUs (AMD EPYC).", "Together these used 33 vCPU-hours.", "These runs were for 3 cuts of its faces together."]}}